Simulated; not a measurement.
{"material": "CuPd(110) on HfO₂(−111) (baddeleyite structure)", "family": "metal films on oxides and halides", "design": {"metal": "CuPd(110)", "substrate": "HfO2(-111)"}, "interface": "CuPd(110) on HfO₂(−111) (baddeleyite structure)", "metal_structure": "caesium chloride", "model": "A clean film on a clean face, at 0 K. It is strained to a common cell with at least six of its atoms to a layer, and never to a smaller one or a multiple of that, even where the two lattices match, so it usually meets the face at many different sites. The work of adhesion is the work to part them, or twice the metal's surface energy if that is less. The contact angle follows from it by the Young–Dupré equation.", "method": "r²SCAN+rVV10 with PAW at 450 eV, in the DFT code. The learned potential PET-MAD searched for the face's reconstruction and the film's placing, and DFT relaxed the lowest that it found, with the ceramic's lower half held and the film's outer layers rigid. There is no dipole correction. Each material's crystal and surface energy, and an insulator's band edges, were calculated once beforehand, and aren't among this design's timed runs.", "check_against_measurements": {"summary": "The work of adhesion was compared with published wetting, mostly read at second hand (Harding 1970, Ogino 1973, Li 1992, Gladkikh 2015, and others). Nearly all is of liquid drops, whose works were divided by 0.78, the median ratio of the liquids' measured tensions to the calculated surface energies. On 46 pairs, changes were 0.73 J/m² off, against 0.84 for predicting none, but changes of substrate alone were no better than predicting none, and Fe, Co and Ni on silica came out about 1 J/m² too low. So the least change is supported only for a change of metal. A single contact angle, fitted to all pairs, does better, at 0.60. Pairs that reacted in the laboratory were left out, though some are allowed here, such as Ti on MgO. The angle was not scored, and the height and the barrier are unchecked. Three pairs that were found later, on Y₂O₃ and BaTiO₃, were missed by 0.4 to 0.6 J/m², and leave those figures nearly as they are. Only 16 of the listed crystals were compared, so the rest are unchecked, as are films of Sb, Bi and compounds.", "properties": {"work of adhesion": {"bar": "missed, with an error in a change of 0.73 J/m² where at most 0.45 was allowed, and 73% of signs right where 80% were needed", "least_change_taken_as_resolved": "0.8 J/m²"}}, "failed": {"a work of adhesion's change between two substrates": "an error in a change of 0.68 J/m², against a bar of 0.45 and 0.60 for predicting no change"}}, "warnings": ["The film is perfectly ordered, and none of its elements is let gather at a face. Its contact angle is only formal."], "work_of_adhesion_J_per_m2": 1.28, "work_to_part_J_per_m2": 1.28, "work_to_part_before_sides_relax_J_per_m2": 1.63, "work_to_part_by_PET_MAD_J_per_m2": 0.83, "given_back_as_sides_relax_J_per_m2": {"film": 0.07, "ceramic": 0.28}, "contact_angle_degrees": 110, "metal_surface_energy_J_per_m2": 1.95, "ceramic_surface_energy_mean_of_both_faces_J_per_m2": 1.49, "first_layer_above_highest_ceramic_atom_angstrom": 1.56, "first_layer_to_nearest_ceramic_atom": {"Cu–O": {"least_angstrom": 2.02, "mean_angstrom": 2.33, "film_atoms": 7, "film_atoms_near_the_least": 5, "near_means_within_angstrom": 0.35}, "Cu–Hf": {"least_angstrom": 2.77, "mean_angstrom": 3.13, "film_atoms": 7, "film_atoms_near_the_least": 4, "near_means_within_angstrom": 0.35}, "Pd–O": {"least_angstrom": 2.21, "mean_angstrom": 2.42, "film_atoms": 7, "film_atoms_near_the_least": 6, "near_means_within_angstrom": 0.35}, "Pd–Hf": {"least_angstrom": 2.73, "mean_angstrom": 3.12, "film_atoms": 7, "film_atoms_near_the_least": 4, "near_means_within_angstrom": 0.35}}, "in_the_top_angstrom_of_a_cell_of_the_bare_face": "4 O and 1 Hf", "area_angstrom2": 87.3, "film_principal_strains": [0.0482, -0.0435], "angle_as_laid_between_film_shortest_in_plane_bond_and_face_shortest_repeat_degrees": 21.1, "k_mesh": [4, 2, 1], "electron_barrier_with_HSE06_edges_eV": 2.3, "ceramic_HSE06_gap_on_its_mesh_eV": 5.71, "barrier_range_over_the_middle_atoms_eV": 0.82, "barrier_definition": "The bulk's HSE06 conduction edge, lined up on the electrostatic potential at the slab's middle atoms, less the slab's r²SCAN+rVV10 Fermi level. The range is the span of those atoms' line-ups. That span is between single sites of a thin, relaxed slab, and isn't the mean's error. In 173 test designs the innermost atoms alone moved the mean by at most about 0.25 eV.", "bulk_HSE06_and_r2SCAN_edges_seconds_on_16_CPUs": 60, "crystals": ["HfO₂ is indexed in P21/c, with a = 5.092 Å, b = 5.184 Å, c = 5.259 Å, β = 99.3°, as DFT relaxed it.", "CuPd is indexed in Pm-3m, with a = 2.966 Å, as DFT relaxed it. It started from the Crystallography Open Database's entry 9008813, which PET-MAD relaxed first."], "structure_relaxed_by_PET_MAD": {"cell_angstrom": [[3.222, 6.513, 0.0], [-10.182, 6.513, 0.0], [0.0, 0.0, 27.773]], "elements": ["O", "O", "O", "O", "O", "O", "Hf", "Hf", "O", "O", "Hf", "Hf", "Hf", "Hf", "O", "O", "Hf", "Hf", "O", "O", "O", "O", "O", "O", "O", "O", "O", "O", "O", "O", "Hf", "Hf", "O", "O", "Hf", "Hf", "Hf", "Hf", "O", "O", "Hf", "Hf", "O", "O", "O", "O", "O", "O", "O", "O", "O", "O", "O", "O", "Hf", "Hf", "O", "O", "Hf", "Hf", "Hf", "Hf", "O", "O", "Hf", "Hf", "O", "O", "O", "O", "O", "O", "Pd", "Pd", "Pd", "Pd", "Pd", "Pd", "Pd", "Cu", "Cu", "Cu", "Cu", "Cu", "Cu", "Cu", "Pd", "Pd", "Pd", "Pd", "Pd", "Pd", "Pd", "Cu", "Cu", "Cu", "Cu", "Cu", "Cu", "Cu", "Pd", "Pd", "Pd", "Pd", "Pd", "Pd", "Pd", "Cu", "Cu", "Cu", "Cu", "Cu", "Cu", "Cu", "Pd", "Pd", "Pd", "Pd", "Pd", "Pd", "Pd", "Cu", "Cu", "Cu", "Cu", "Cu", "Cu", "Cu"], "positions_angstrom": [[-1.777, 8.103, 5.5], [-8.479, 8.103, 5.5], [-2.051, 2.442, 5.941], [-5.531, 8.955, 5.941], [-3.516, 5.781, 6.031], [-6.996, 12.294, 6.031], [-0.054, 1.502, 6.378], [-3.534, 8.015, 6.378], [0.093, 3.618, 6.38], [-3.387, 10.131, 6.38], [-1.897, 4.388, 6.647], [-5.377, 10.902, 6.647], [1.404, 5.097, 6.925], [-5.298, 5.097, 6.925], [-0.534, 5.974, 6.684], [-7.236, 5.974, 6.684], [-0.424, 8.026, 6.936], [-7.126, 8.026, 6.936], [-3.848, 3.661, 7.434], [-7.328, 10.174, 7.434], [1.572, 7.061, 7.64], [-5.13, 7.061, 7.64], [-2.363, 7.959, 7.983], [-9.065, 7.959, 7.983], [-1.662, 4.091, 8.615], [-5.142, 10.605, 8.615], [1.119, 4.788, 8.985], [-5.583, 4.788, 8.985], [-0.148, 8.24, 9.221], [-6.85, 8.24, 9.221], [-3.614, 3.913, 9.527], [-7.094, 10.426, 9.527], [-3.41, 5.942, 9.63], [-6.89, 12.456, 9.63], [1.348, 6.828, 9.787], [-5.354, 6.828, 9.787], [-2.122, 7.497, 9.957], [-8.824, 7.497, 9.957], [-0.586, 1.885, 10.124], [-4.061, 8.392, 10.121], [-0.394, 3.908, 10.236], [-3.881, 10.413, 10.232], [-0.6, 6.087, 10.55], [-7.305, 6.082, 10.533], [-1.887, 9.531, 10.792], [-8.592, 9.539, 10.797], [-2.325, 3.781, 11.154], [-5.808, 10.28, 11.15], [1.591, 6.368, 11.794], [-5.122, 6.389, 11.803], [-2.333, 7.24, 12.132], [-9.041, 7.253, 12.112], [-0.14, 4.166, 12.367], [-3.611, 10.667, 12.351], [-0.362, 6.336, 12.711], [-7.088, 6.328, 12.679], [-0.201, 8.366, 12.918], [-6.917, 8.351, 12.94], [-2.159, 9.233, 12.879], [1.314, 2.722, 12.899], [-2.087, 3.417, 13.137], [-5.56, 9.903, 13.147], [-4.08, 4.229, 13.393], [-7.567, 10.724, 13.438], [2.845, 6.322, 13.368], [-3.882, 6.331, 13.387], [-0.548, 1.982, 13.632], [-4.018, 8.488, 13.617], [-1.923, 5.425, 13.813], [-5.41, 11.915, 13.741], [0.965, 6.25, 14.298], [-5.827, 6.186, 14.307], [3.389, 11.162, 15.955], [-0.391, 7.588, 15.924], [-0.878, 10.31, 15.844], [-1.958, 15.934, 15.988], [-1.385, 13.139, 16.07], [-5.725, 12.176, 15.929], [3.892, 8.423, 15.797], [2.001, 6.586, 16.02], [1.517, 9.381, 16.017], [1.039, 12.198, 15.856], [-3.263, 11.239, 15.829], [-2.755, 8.511, 15.862], [-3.83, 14.104, 15.81], [-4.374, 16.786, 15.753], [1.991, 5.106, 18.06], [1.448, 7.927, 18.111], [0.929, 10.767, 18.049], [-3.364, 9.824, 18.036], [0.393, 13.536, 18.022], [-3.889, 12.602, 18.029], [-4.482, 15.373, 17.943], [2.784, 12.59, 18.021], [-0.975, 8.9, 18.0], [-1.51, 11.605, 18.056], [-5.818, 10.732, 18.053], [-2.085, 14.473, 18.105], [-6.349, 13.487, 18.007], [3.287, 9.761, 18.029], [3.369, 11.251, 20.176], [-0.387, 7.529, 20.176], [-0.921, 10.32, 20.176], [-1.989, 15.903, 20.176], [-1.455, 13.112, 20.176], [-5.745, 12.181, 20.176], [3.903, 8.459, 20.176], [2.025, 6.598, 20.176], [1.491, 9.39, 20.176], [0.957, 12.181, 20.176], [-3.333, 11.251, 20.176], [-2.799, 8.459, 20.176], [-3.867, 14.042, 20.176], [-4.401, 16.833, 20.176], [2.292, 5.203, 22.273], [1.758, 7.994, 22.273], [1.224, 10.786, 22.273], [-3.066, 9.855, 22.273], [0.69, 13.577, 22.273], [-3.6, 12.646, 22.273], [-4.134, 15.438, 22.273], [3.102, 12.646, 22.273], [-0.654, 8.924, 22.273], [-1.188, 11.716, 22.273], [-5.478, 10.785, 22.273], [-1.722, 14.507, 22.273], [-6.012, 13.577, 22.273], [3.636, 9.855, 22.273]]}, "structure_relaxed_by_DFT": {"cell_angstrom": [[3.222, 6.513, 0.0], [-10.182, 6.513, 0.0], [0.0, 0.0, 27.773]], "elements": ["O", "O", "O", "O", "O", "O", "Hf", "Hf", "O", "O", "Hf", "Hf", "Hf", "Hf", "O", "O", "Hf", "Hf", "O", "O", "O", "O", "O", "O", "O", "O", "O", "O", "O", "O", "Hf", "Hf", "O", "O", "Hf", "Hf", "Hf", "Hf", "O", "O", "Hf", "Hf", "O", "O", "O", "O", "O", "O", "O", "O", "O", "O", "O", "O", "Hf", "Hf", "O", "O", "Hf", "Hf", "Hf", "Hf", "O", "O", "Hf", "Hf", "O", "O", "O", "O", "O", "O", "Pd", "Pd", "Pd", "Pd", "Pd", "Pd", "Pd", "Cu", "Cu", "Cu", "Cu", "Cu", "Cu", "Cu", "Pd", "Pd", "Pd", "Pd", "Pd", "Pd", "Pd", "Cu", "Cu", "Cu", "Cu", "Cu", "Cu", "Cu", "Pd", "Pd", "Pd", "Pd", "Pd", "Pd", "Pd", "Cu", "Cu", "Cu", "Cu", "Cu", "Cu", "Cu", "Pd", "Pd", "Pd", "Pd", "Pd", "Pd", "Pd", "Cu", "Cu", "Cu", "Cu", "Cu", "Cu", "Cu"], "positions_angstrom": [[-1.777, 8.103, 5.5], [-8.479, 8.103, 5.5], [-2.051, 2.442, 5.941], [-5.531, 8.955, 5.941], [-3.516, 5.781, 6.031], [-6.996, 12.294, 6.031], [-0.054, 1.502, 6.378], [-3.534, 8.015, 6.378], [0.093, 3.618, 6.38], [-3.387, 10.131, 6.38], [-1.897, 4.388, 6.647], [-5.377, 10.902, 6.647], [1.404, 5.097, 6.925], [-5.298, 5.097, 6.925], [-0.534, 5.974, 6.684], [-7.236, 5.974, 6.684], [-0.424, 8.026, 6.936], [-7.126, 8.026, 6.936], [-3.848, 3.661, 7.434], [-7.328, 10.174, 7.434], [1.572, 7.061, 7.64], [-5.13, 7.061, 7.64], [-2.363, 7.959, 7.983], [-9.065, 7.959, 7.983], [-1.662, 4.091, 8.615], [-5.142, 10.605, 8.615], [1.119, 4.788, 8.985], [-5.583, 4.788, 8.985], [-0.148, 8.24, 9.221], [-6.85, 8.24, 9.221], [-3.614, 3.913, 9.527], [-7.094, 10.426, 9.527], [-3.41, 5.942, 9.63], [-6.89, 12.456, 9.63], [1.348, 6.828, 9.787], [-5.354, 6.828, 9.787], [-2.122, 7.497, 9.957], [-8.824, 7.497, 9.957], [-0.596, 1.881, 10.118], [-4.072, 8.391, 10.116], [-0.394, 3.902, 10.24], [-3.883, 10.41, 10.232], [-0.611, 6.082, 10.527], [-7.321, 6.075, 10.504], [-1.895, 9.528, 10.772], [-8.601, 9.537, 10.776], [-2.33, 3.784, 11.136], [-5.815, 10.294, 11.132], [1.586, 6.296, 11.756], [-5.135, 6.33, 11.766], [-2.349, 7.229, 12.108], [-9.057, 7.246, 12.09], [-0.144, 4.14, 12.359], [-3.616, 10.644, 12.339], [-0.373, 6.315, 12.696], [-7.102, 6.311, 12.655], [-0.206, 8.348, 12.832], [-6.921, 8.341, 12.842], [-2.176, 9.21, 12.872], [1.301, 2.706, 12.912], [-2.097, 3.392, 13.128], [-5.568, 9.87, 13.135], [-4.102, 4.204, 13.363], [-7.585, 10.693, 13.465], [2.842, 6.306, 13.33], [-3.895, 6.314, 13.362], [-0.601, 1.938, 13.549], [-4.061, 8.447, 13.531], [-1.948, 5.406, 13.746], [-5.435, 11.892, 13.669], [0.954, 6.238, 14.246], [-5.868, 6.172, 14.26], [3.378, 11.135, 15.853], [-0.418, 7.581, 15.832], [-0.834, 10.321, 15.705], [-1.956, 15.933, 15.896], [-1.356, 13.168, 15.986], [-5.723, 12.17, 15.843], [3.925, 8.401, 15.655], [1.985, 6.612, 15.942], [1.54, 9.337, 15.955], [1.043, 12.193, 15.806], [-3.238, 11.234, 15.799], [-2.754, 8.55, 15.812], [-3.805, 14.081, 15.758], [-4.375, 16.781, 15.664], [2.034, 5.113, 17.948], [1.482, 7.923, 18.023], [0.977, 10.763, 17.954], [-3.327, 9.826, 17.959], [0.455, 13.549, 17.934], [-3.84, 12.607, 17.936], [-4.423, 15.388, 17.843], [2.83, 12.584, 17.922], [-0.923, 8.929, 17.892], [-1.451, 11.607, 17.949], [-5.77, 10.749, 17.967], [-2.032, 14.477, 18.02], [-6.299, 13.509, 17.908], [3.349, 9.746, 17.924], [3.355, 11.246, 20.069], [-0.401, 7.524, 20.069], [-0.935, 10.316, 20.069], [-2.003, 15.898, 20.069], [-1.469, 13.107, 20.069], [-5.759, 12.176, 20.069], [3.889, 8.454, 20.069], [2.011, 6.594, 20.069], [1.477, 9.385, 20.069], [0.943, 12.176, 20.069], [-3.347, 11.246, 20.069], [-2.813, 8.454, 20.069], [-3.881, 14.037, 20.069], [-4.415, 16.829, 20.069], [2.278, 5.198, 22.166], [1.744, 7.989, 22.166], [1.21, 10.781, 22.166], [-3.08, 9.85, 22.166], [0.676, 13.572, 22.166], [-3.614, 12.642, 22.166], [-4.148, 15.433, 22.166], [3.088, 12.642, 22.166], [-0.668, 8.92, 22.166], [-1.202, 11.711, 22.166], [-5.492, 10.781, 22.166], [-1.736, 14.502, 22.166], [-6.026, 13.572, 22.166], [3.622, 9.85, 22.166]]}, "run_times": ["search of a film's placings with PET-MAD (128 atoms): 146 s on 16 vCPUs (AMD EPYC).", "r²SCAN+rVV10 relaxation of a slab, 5 runs (56 to 128 atoms): 51 to 573 s each on 16 vCPUs (AMD EPYC, Intel Xeon).", "r²SCAN+rVV10 levels of a slab (128 atoms): 122 s on 16 vCPUs (AMD EPYC)."]}